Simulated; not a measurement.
{"step": "Ir(cod)* → Ir* + cod*", "abbreviations": {"cod": "1,5-cyclooctadiene, C8H12"}, "face": "Ir(100)", "about": "Part of a network of reactions for the thermal atomic layer deposition of Ir on itself. The slab was cut from the crystal at rev-vdW-DF2's lattice (a = 3.859 Å), and is 7.7 Å thick, with its lowest 60% of atoms held. In rev-vdW-DF2 its surface energy is 22% above that of the lowest face that was tried, (111). In rev-vdW-DF2's tests of this slab with Cl, CO and an adatom, a finer k-mesh than the energies' moved an energy of adsorption by up to 0.009 eV (0.5%), a wider cell (where the site was the same) by 0.02 eV (0.9%), and more held layers by 0.06 eV (3.3%), where the percentages are of those energies' mean size. This face is as it was cut. A real clean Ir(100) takes on a denser, nearly hexagonal top layer, which many adsorbates undo, and which wasn't calculated.", "method": "Plane-wave PAW DFT in our DFT code. rev-vdW-DF2 made the structures and vibrations, from starts that learned potentials proposed, and r²SCAN+rVV10, optB88-vdW and RPBE are single points on those structures. optB88-vdW is close kin to rev-vdW-DF2, so their agreement shows little, and RPBE has no dispersion, so it binds large fragments too weakly. A star marks what is adsorbed. Each fragment is alone in its cell on a clean face, where a film that grows is crowded and rough. Energies are electronic, with no zero-point energy unless they say so. The slab is Ir80, with its lowest 48 atoms held, in a cell of 1.19 nm² by 25 Å, with a dipole correction. Its k-mesh is 2×2 shifted for structures and 3×3 shifted for energies, which are extrapolated from a Gaussian smearing of 0.2 eV. Each energy had a search for lower electronic states. rev-vdW-DF2's also tested for a magnet, and the other methods have spin only where it found one. Wavenumbers are with the slab held still, so by the reduced mass the stretch of a bond to one of its atoms is too low, by up to about half where that atom is much the lighter. Reactants and products are each at their lowest found, and apart, from runs that aren't among those timed here. Atoms count as bonded within 1.22 times the sum of their covalent radii plus 0.1 Å, and hollows of different stacking aren't told apart.", "search": "The learned potential PET-MAD began 64 scans, and refined the lowest, which it also tried at 24 other places. Another learned potential climbed from 32 copies of the lowest tops. DFT tried 2 of the lowest paths, and a lower one may exist. Moves between sites and conformers are taken to be faster than the step. One calculator jumped between all these structures, which is the likely cause of any warning on its trajectory's energy.", "known_errors": ["Against 15 barriers of small molecules on Ru, Rh, Ir and NiAl, derived from measurements (three are those of functionals that match molecular beams, one of them RPBE), the mean absolute error was 0.41 eV (46% of the mean size) in rev-vdW-DF2, 0.50 (55%) in r²SCAN+rVV10, 0.35 (39%) in optB88-vdW and 0.16 (18%) in RPBE. On average rev-vdW-DF2 put the 7 from the gas 0.56 eV (77%) too low, the 5 splittings on the surface 0.29 eV (31%) too low and the 3 recombinations 0.28 eV (22%) too high. In rev-vdW-DF2, 29 differences between them of over 0.2 eV (0.87 on average) were 58% off, and 86% had the right sign. So rev-vdW-DF2 missed our pass mark (0.2 eV and 25%, with differences under 50% off and 85% right in sign). RPBE met it. Trends between faces are barely tested. No measured case had a halogen, a precursor or a large ligand, or was on Mo or a silicide.", "In all 26 whole reactions that were checked against tabulated enthalpies (of metal halides, carbonyls and RuO₄), all four methods put the way from the gaseous precursor to the film too far uphill, by a mean 1.6 to 1.9 eV a molecule (47% to 57% of the mean size). Their spread doesn't show this error, and how it's shared among the steps is unknown.", "A random 162 steps were searched again on PET-MAD alone, about three times as hard and from another seed. In rev-vdW-DF2 its top was over 0.1 eV lower (about 14% of a typical barrier) in 24, and that much higher in 11. Only 10 of the lower ones were converged saddles that lead to the products, and those were at most 0.5 eV lower.", "As a test of the program alone, VASP made r²SCAN+rVV10 single points on the same structures for 1099 steps of smaller fragments without spin. Its barriers differed from our DFT code's by a mean 0.004 eV (0.6% of their mean size), and by at most 0.03."], "outcome": "In DFT a rough band between a minimum of the reactants and one of the products showed no saddle above both, so the top is the highest minimum on it.", "top_above_the_reactants_eV": {"rev-vdW-DF2": 1.41, "r²SCAN+rVV10": 1.48, "optB88-vdW": 1.33, "RPBE": 1.71, "range": "0.38 eV, 26% of their mean size (0.15 eV without RPBE)"}, "reaction_energy_eV": {"rev-vdW-DF2": 0.47, "r²SCAN+rVV10": 0.44, "optB88-vdW": 0.5, "RPBE": 1.15, "range": "0.71 eV, 111% of their mean size (0.06 eV without RPBE)", "signs": "agree"}, "rates": {"about": "By transition-state theory, at kT/h over the highest in free energy of the top and the two sides, with no tunnelling, diffusion or count of equivalent paths. Where two fragments meet, a constant is per site, and is to be multiplied by both coverages. The adsorbate's atoms vibrate harmonically on a rigid slab, with imaginary modes and those under 50 cm⁻¹ raised to that, which understates the entropy of what is loosely bound.", "°C": [200, 300, 400], "forward": {"rev-vdW-DF2_zero_point_change_to_the_top_eV": -0.08, "rev-vdW-DF2_prefactor_over_the_top_at_300_°C_per_s": "1.1e+13", "log10_rate_constant_per_s": {"rev-vdW-DF2": [-1.2, 1.4, 3.2], "r²SCAN+rVV10": [-1.9, 0.8, 2.7], "optB88-vdW": [-0.4, 2.0, 3.8], "RPBE": [-4.4, -1.3, 0.9], "range": [4.0, 3.3, 2.9], "range_without_RPBE": [1.5, 1.2, 1.1]}}, "backward": {"rev-vdW-DF2_zero_point_change_to_the_top_eV": 0.0, "rev-vdW-DF2_prefactor_over_the_top_at_300_°C_per_s": "6.5e+13", "log10_rate_constant_per_s": {"rev-vdW-DF2": [3.8, 5.6, 6.9], "r²SCAN+rVV10": [2.6, 4.7, 6.1], "optB88-vdW": [4.9, 6.5, 7.7], "RPBE": [7.7, 8.9, 9.7], "range": [5.1, 4.2, 3.6], "range_without_RPBE": [2.3, 1.8, 1.6]}}}, "in_rev-vdW-DF2": {"apart": {"Ir(cod)*": "Ir to 4 Ir", "Ir*": "Ir to 4 Ir", "cod*": "C to 1 Ir (×4)"}, "along_the_path": {"before": {"eV_against_the_top_on_the_structures_mesh": -0.25, "parting_Ir1–C4_Å": 2.29, "bonded": "Ir to 4 Ir; C to 1 Ir (×2); H to 1 Ir"}, "top": {"eV_against_the_top_on_the_structures_mesh": 0.0, "parting_Ir1–C4_Å": 3.85, "bonded": "Ir to 4 Ir; C to 1 Ir (×2)"}, "after": {"eV_against_the_top_on_the_structures_mesh": 0.0, "parting_Ir1–C4_Å": 3.85, "bonded": "Ir to 4 Ir; C to 1 Ir (×2)"}}, "at_the_top": {"bonds_to_the_slab_Å": {"Ir1–Ir(s)": [2.53, 2.55, 2.55, 2.56], "C12–Ir(s)": [2.15], "C14–Ir(s)": [2.12]}, "own_bonds_Å": {"C2–C4": 1.35, "C4–C6": 1.5, "C6–H7": 1.14, "C6–C9": 1.53, "C9–C12": 1.54, "C12–C14": 1.5, "C14–C16": 1.52, "C2–C19": 1.51, "C16–C19": 1.56}, "bader_charge_e": -0.15, "bader_charges_e": {"Ir1": -0.11, "C2": -0.04, "C4": -0.05, "C6": 0.02, "C9": 0.04, "C12": -0.1, "C14": -0.11, "C16": 0.05, "C19": 0.04}, "work_function_eV": {"clean": 5.81, "with_it": 4.77}, "d_band_centre_of_the_bonded_atoms_when_clean_eV": -2.02, "largest_move_of_a_slab_atom_Å": 0.08, "wavenumbers_cm-1": "36 61 88 89 92 111 150 167 187 237 269 308 331 336 417 493 547 621 662 694 765 794 840 853 881 924 955 959 967 989 1013 1064 1091 1104 1114 1147 1174 1201 1235 1249 1263 1282 1303 1316 1317 1345 1386 1410 1420 1451 1611 2402 2787 2890 2910 2921 2934 2940 2956 2966 2993 3011 3038", "structure_Å": "Ir1 0.00 0.00 1.69; C2 1.74 2.15 4.46; H3 0.95 1.56 4.94; C4 2.77 1.45 3.94; H5 2.71 0.36 4.04; C6 4.01 1.89 3.23; H7 3.98 1.42 2.19; H8 4.87 1.36 3.68; C9 4.35 3.37 3.07; H10 4.32 3.85 4.07; H11 5.40 3.45 2.74; C12 3.46 4.17 2.12; H13 3.53 5.25 2.36; C14 2.02 3.75 2.03; H15 1.98 2.64 2.03; C16 1.07 4.23 3.11; H17 1.04 5.33 3.17; H18 0.05 3.89 2.88; C19 1.52 3.65 4.48; H20 2.44 4.17 4.80; H21 0.75 3.89 5.23; Ir(s) 1.41 -1.38 0.06; Ir(s) 1.38 1.37 0.03; Ir(s) -1.38 -1.37 0.07; Ir(s) -1.38 1.41 0.07; Ir(s) 4.09 4.11 0.06; Ir(s) 1.39 4.12 0.03"}}, "notes": ["Another path has a saddle in rev-vdW-DF2, at +0.65 eV from this top."], "run_times": ["a search for a fragment's poses with the learned potential PET-MAD (101 atoms): 567 s on 16 vCPUs (Intel Xeon).", "a search for a step's saddles with the learned potential PET-MAD (101 atoms): 5,251 s on 16 vCPUs (Intel Xeon).", "rev-vdW-DF2 search for a saddle and its ends in our DFT code, with the learned potential PET-MAD choosing the steps, 2 runs (101 atoms): 1,785 to 2,451 s each on 16 vCPUs (AMD EPYC, Intel Xeon).", "rev-vdW-DF2 relaxation of a slab in our DFT code (80 atoms): 58 s on 16 vCPUs (Intel Xeon).", "rev-vdW-DF2 single point on a slab in our DFT code, with a search for lower electronic states, 3 runs (80 to 101 atoms): 29 to 818 s each on 16 vCPUs (AMD EPYC, Intel Xeon).", "r²SCAN+rVV10 single point on a slab in our DFT code, with a search for lower electronic states, 2 runs (80 to 101 atoms): 193 to 478 s each on 16 vCPUs (AMD EPYC, Intel Xeon).", "optB88-vdW single point on a slab in our DFT code, with a search for lower electronic states, 2 runs (80 to 101 atoms): 49 to 120 s each on 16 vCPUs (AMD EPYC, Intel Xeon).", "RPBE single point on a slab in our DFT code, with a search for lower electronic states, 2 runs (80 to 101 atoms): 56 to 85 s each on 16 vCPUs (AMD EPYC).", "searches for saddles and their ends with a learned potential, and not DFT (101 atoms): 20 s on one shared H100.", "rev-vdW-DF2 force constants of an adsorbate by finite differences in our DFT code, 4 runs (101 atoms): 735 to 2,469 s each on 16 vCPUs (AMD EPYC, Intel Xeon)."]}